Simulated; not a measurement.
{"formula": "Cs2PdSe8", "space_group": "I4_1/acd", "property": "relaxed structure and ground state", "method": {"name": "PBE+D3", "program": "dft", "in_general": "The crystal is relaxed with density functional theory in a plane-wave PAW code, using PBE+D3, with spin. That is PBE, a GGA functional, with the D3(BJ) correction for dispersion forces. DFT starts from a learned potential's guess (PET-MAD or PET-OMat) where that lies near the starting structure, and from the starting structure too where the guess goes far. A few collinear magnetic orders are tried wherever a moment survives, and the relaxation keeps the starting symmetry unless such an order lowers it. All this is at 0 K, for perfectly ordered crystals, without zero-point energy, spin–orbit coupling or a Hubbard U."}, "structure": {"origin_choice": 2, "cell": {"a": 14.927, "c": 12.866}, "sites": [["Cs", "16f", 0.1137, 0.3637, 0.125], ["Pd", "8a", 0, 0.25, 0.375], ["Se", "32g", 0.0323, 0.0894, 0.8856], ["Se", "32g", 0.0964, 0.0032, 0.3435]], "relaxed_in": "PBE+D3", "starting_structure": "a calculated one from the Materials Project", "before_relaxation": {"space_group": "I4_1/acd", "origin_choice": 2, "cell": {"a": 15.221, "c": 13.165}, "sites": [["Cs", "16f", 0.1156, 0.3656, 0.125], ["Pd", "8a", 0, 0.25, 0.375], ["Se", "32g", 0.0289, 0.0917, 0.8841], ["Se", "32g", 0.0928, 0.0047, 0.3404]]}}, "values": {"volume_Å3_per_atom": 32.57, "density_g_per_cm3": 4.65, "formation_energy_eV_per_atom": -0.469, "band_gap_eV": 1.14, "least_direct_gap_eV": 1.14, "magnetic_order": "none"}, "notes_on_the_results": {"notes": ["Relaxed Cs₂PdSe₈: space group I4_1/acd, 44 atoms in the primitive cell, 32.57 Å³ per atom, 4.65 g/cm³", "Neighbours: Cs has 10 Se at 3.58 to 4.14 Å and 2 Pd at 4.01 Å [4 more Se at 4.66 to 4.78 Å]. Pd has 4 Se at 2.45 Å [PdSe₄ square]. Se1 has 1 Se at 2.37 Å, 1 Pd at 2.45 Å (Se–Se–Pd 111°) and 3 Cs (1 at 3.58, 1 at 3.63 and 1 at 3.84 Å). Se2 has 2 Se at 2.37 and 2.41 Å (104° apart) and 2 Cs at 3.79 and 4.14 Å.", "Formation energy: −0.469 eV per atom, from bcc Cs (space group Im-3m), fcc Pd (space group Fm-3m) and trigonal Se (space group P3_121).", "Magnetism: no moments survive from a start with parallel spins.", "Band gap (PBE+D3): 1.14 eV, direct, at a point near k = (1, 0, 0.07). Here k is in the reciprocal axes of the conventional cell."]}, "run_times": {"this_calculation": ["The learned potential PET-MAD, first guess at the structure, which DFT may not use (44 atoms): 11 s on 4 vCPUs (Intel Xeon).", "PBE+D3 single point, 2 runs (44 atoms): 34 s (3×3×3 k-mesh) and 48 s (2×2×2 k-mesh, spin-polarised) on 4 vCPUs (AMD EPYC).", "PBE+D3 relaxation (44 atoms, 2×2×2 k-mesh, 7 steps): 29 s on 16 vCPUs (Intel Xeon).", "PBE+D3 single point with band energies, 3 runs (44 atoms, 2×2×2 k-mesh): from 23 s (bands at 11 k-points) to 45 s (bands at 30 k-points) on 16 vCPUs, summing to 91 s.", "s-dftd3, D3 dispersion energies at several volumes (44 atoms): 1 s on 4 vCPUs (Intel Xeon).", "Together these used 38 vCPU-minutes."]}}